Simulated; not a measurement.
{"formula": "GeNb4Se8", "space_group": "P6_3/mmc", "property": "band gap", "method": {"name": "HSE06, without phonons or spin–orbit coupling", "program": "dft", "known_error": "In our tests HSE06 closed several narrow gaps, of up to 0.3 eV, and an optical one of 0.75 eV. A zero can also be false where the real crystal has a lower symmetry."}, "notes": ["The calculation keeps the crystal's symmetry, so it could miss a gap that needs orbitals or charges to order, or atoms to pair."], "caution": "The crystal's structure or ground state is in some doubt; see the notes after the results.", "values": {"band_gap_eV": 0.0}, "structure": {"cell": {"a": 6.989, "c": 14.051}, "sites": [["Ge", "2a", 0, 0, 0], ["Nb", "2b", 0, 0, 0.25], ["Nb", "6h", 0.4907, 0.9814, 0.25], ["Se", "4f", "1/3", "2/3", 0.1269], ["Se", "12k", 0.1686, 0.3372, 0.6335]], "relaxed_in": "r²SCAN", "starting_structure": "a guess, made by putting other elements into another crystal's structure, and relaxing or resizing it with learned potentials"}, "ground_state": {"method": "r²SCAN", "program": "dft", "energy_above_hull_meV_per_atom": 15, "band_gap_eV": 0.0, "magnetic_order": "none"}, "notes_on_the_results": {"notes": ["The remaining notes are on the crystal's structure and ground state.", "Learned potentials relaxed some other structures of this formula and put them higher, and DFT didn't calculate them, so one may still be lower."]}, "run_times": {"this_property": ["HSE06 single point with band energies (26 atoms, 32 k-points, bands at 4 k-points): 98 s on 32 vCPUs (Intel Xeon).", "HSE06 single point (26 atoms, 32 k-points): 52 s on 32 vCPUs (Intel Xeon).", "Together these used 80 vCPU-minutes."]}}